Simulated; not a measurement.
{"formula": "Nb12In3Al", "space_group": "Pmmm", "property": "optical response and colour of a metal", "method": {"name": "r²SCAN", "program": "dft", "known_error": "In our tests on 21 metals, its reflectance near 633 nm missed the measured one by 4 percentage points in the median, but by 19 to 28 in copper, TiN and AuAl₂, and in an earlier test by 38 in VN."}, "notes": ["The spectrum is that of independent particles, without local fields or spin–orbit coupling. The free electrons' damping isn't calculated, but taken as 0.1 eV. The transitions between bands are smeared by 0.1 eV, and their lifetimes, which would smooth peaks and dips, are left out.", "A reflectance is a flat surface's at normal incidence, and the colour is that of its mirror reflection in daylight. They and ε are means over polarisations. The film is free-standing and has that mean ε, and the sunlight is AM1.5G. The sphere is far smaller than the wavelength, and a value for a range is a mean over photon energy. The dip is the lowest clear local minimum from 390 to 750 nm, and its place is only rough.", "The lowest plasmon is taken as the first energy at which ε₁ rises through zero with an ε₂ under 2, or under 5 if that zero is sharp. The strongest peak of energy loss can lie far higher. Over 8 eV ε₁ often grazes zero, so the plasmon can be many eV wide, and another zero could have counted. Its energy hasn't been tested against measurement."], "structure": {"cell": {"a": 5.273, "b": 5.284, "c": 10.553}, "sites": [["Nb", "2i", 0.2461, 0, 0], ["Nb", "2j", 0.2635, 0, 0.5], ["Nb", "2r", 0, 0.5, 0.1263], ["Nb", "2r", 0, 0.5, 0.3795], ["Nb", "4v", 0.5, 0.2548, 0.258], ["In", "1f", 0.5, 0.5, 0], ["In", "2q", 0, 0, 0.2508], ["Al", "1h", 0.5, 0.5, 0.5]], "relaxed_in": "r²SCAN", "starting_structure": "a calculated one from the Alexandria database"}, "values": {"unscreened_plasma_energy_of_free_electrons_eV": 3.2, "least_unscreened_plasma_energy_over_polarisations_eV": 3.11, "polarisation_of_plasmon_and_onset": "none, as they are those of the mean ε", "lowest_plasmon_eV": 18.8, "interband_onset_eV": null, "reflectance_percent": {"450 nm": 57, "550 nm": 57, "633 nm": 60, "650 nm": 60}, "permittivity_at_633_nm": {"ε1": -2.9, "ε2": 27}, "dip_in_reflectance": {"wavelength_nm": 490, "reflectance_percent": 53}, "interband_ε2": {"0.5 eV": 122, "0.75 eV": 53, "1 eV": 28, "1.25 eV": 31, "1.5 eV": 31, "2 eV": 26, "3 eV": 21, "5 eV": 9.5}, "plasmonic_quality_−ε1/ε2_at_633_nm": 0.11, "colour_CIELAB": {"L*": 80, "a*": 3, "b*": 1, "C*": 3}, "sunlight_absorbed_by_an_opaque_piece_percent": 37, "daylight_through_a_10_nm_film_percent": 19, "width_of_hyperbolic_range_eV": 0.0, "absorption_of_a_small_sphere_in_water_um2_per_um3": {"400 to 700 nm": 11, "700 to 1350 nm": 4.6}, "mean_interband_ε2_from_800_to_2500_nm": 45}, "ground_state": {"method": "r²SCAN", "program": "dft", "energy_above_hull_meV_per_atom": 33, "magnetic_order": "none"}, "notes_on_the_results": {"notes": ["The free electrons' plasma energy is 3.20 eV (3.3 along a, 3.2 along b and 3.1 along c). The mean ε₁ first rises through zero at 2.43 eV, but with an ε₂ of 20 that is too damped to count as a plasmon. The lowest zero that is sharp, or has little loss, is the plasmon at 18.80 eV.", "The mean ε₂ of the transitions between bands is already over 1 at 0.3 eV, the lowest energy that is looked at, so no onset is given. A clear window, in which it stays under 1 just above the plasmon, is looked for only where the plasmon lies under 5 eV.", "The absorption of a small sphere of it in water has no strong, clear peak between 0.5 and 5 eV, but rises to 56 μm² per μm³ by 5 eV. The sphere's plasmon needs ε₁ near −3.5 and a small ε₂.", "From 1.74 eV to 1.81 eV, ε₁ is negative for one polarisation and positive for another, and that is the widest of several such stretches. But to count as hyperbolic it has to be larger in size than ε₂ in both, and no such range is 0.05 eV wide. Within that stretch it comes nearest at 1.76 eV, where ε is −2.1 + 29i along a, 0.15 + 28i along b and −1.3 + 30i along c."]}, "run_times": {"this_property": ["r²SCAN single point with independent-particle optics (16 atoms, 196 k-points, 98-point k-mesh for the optics, 248 bands, k·p interpolation between the k-points): 4.3 min on 4 vCPUs (Intel Xeon)."]}}